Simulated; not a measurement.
{"title": "Inhibitor's displacement, on hydroxylated α-Al₂O₃(0001), with 15.3 bridging OH per nm²: first SiMe₃(NMe₂) binds at O–H and loses NMe₂ as HNMe₂; and in this step ZnEt₂ displaces the grafted silyl group, which leaves with Et", "sort": "inhibitor's displacement", "process": "Steps of this sort occur in area-selective deposition. These molecules and this surface are one of many combinations that were calculated for comparison, and need not be a working process.", "equation": "O–SiMe₃* + ZnEt₂ → O–ZnEt* + SiMe₃Et", "notation": "A star marks what is bound to the surface. The atoms before a grafted atom count the surface's hydrogens that its ligands have taken, and it may be bonded to more. Me is methyl, NMe₂ is dimethylamido and Et is ethyl.", "surface": "hydroxylated α-Al₂O₃(0001), with 15.3 bridging OH per nm², carrying the product of O–H* + SiMe₃(NMe₂) → O–SiMe₃* + HNMe₂. Its Si atom is bonded to one O of the face's own", "molecules": ["SiMe₃(NMe₂), (dimethylamino)trimethylsilane (DMATMS)", "ZnEt₂, diethylzinc (DEZ)"], "series": [{"series": "on several surfaces: first SiMe₃(NMe₂) binds at X–H and loses NMe₂ as HNMe₂; and in this step ZnEt₂ displaces the grafted silyl group, which leaves with Et", "what_changes": "the surface", "here": "hydroxylated α-Al₂O₃(0001), with 15.3 bridging OH per nm²"}], "method": {"slab": "The slab was cut from the bulk crystal, with 4 Al–O₃–Al layers, of which the lowest is held. Each outer Al was replaced by three H. Its back is bare and relaxed. The cell has r²SCAN+rVV10's own lattice constants. For this record DFT relaxed all but the 35 held atoms of the slab's 166 (Al₄₉SiC₃H₂₉O₈₄), in a periodic cell of 12.58 by 12.58 Å at 120° (1.37 nm²) that is 25 Å high.", "dft": "Plane-wave PAW DFT in our DFT code, with a cutoff of 540 eV (around which the plane waves fade out), the Γ point alone, Gaussian smearing of 0.01 eV and a dipole correction. Each gas is one molecule in a box, at the same cutoff. Structures were converged on r²SCAN+rVV10's own forces, to 0.03 eV/Å unless a doubt says otherwise, by our optimiser, in which a learned potential only chooses the next point. Each energy is then a single point with a search for lower electronic states, magnetic ones included. The values in HSE06-D3(BJ), rev-vdW-DF2, RPBE and ωB97M-V are such single points on r²SCAN+rVV10's structures, and not those methods' own minima or saddles. RPBE has no dispersion term, so can put a state that dispersion binds, as it does a large adsorbed molecule, far too high.", "search": "Paths were searched with the potential PET-MAD (PET-MAD-S 1.6, learned from r²SCAN without spin), with D3(BJ) added. From 2 choices of reacting atoms it relaxed 224 poses with the bonds half made, tried to climb from 44 of them to saddles, and drove the bonds from 52 other starts, and found 2 paths, repeats included. A second learned potential made 111 further searches for saddles and relaxed 200 poses of the adsorbed gas. 2 of the lowest paths were then tried in DFT. The record gives one that runs downhill from the gas if there is one, and otherwise the lowest, preferring those without side reactions. Each saddle has a negative curvature in DFT, and was followed down on both sides. A lower path, or another reaction altogether, may exist. Any barrier between the gas and the path's start wasn't searched for in DFT.", "zero_point_terms": "They are harmonic, from the vibrations of 13 atoms at and around the reacting bonds, with all the others held. Each is for r²SCAN+rVV10's own states, and needn't suit a method whose value is between others. None is given for a value whose free molecule isn't wholly among those atoms.", "warnings": "The optimiser's points go through the program's interface for dynamics, which can warn of a trajectory's energy whenever the search jumps to an unrelated structure. A real change of electronic state at a given structure shows against its single point, and is then listed as a doubt."}, "known_errors": ["This sort of step hasn't been checked against measurements. Where 17 of our saddles' energies from the gas were set against experiments, mostly for small molecules on silicon and metals, r²SCAN+rVV10 was off by 0.38 eV on average (70% of their mean size), and too low in 16. On the same structures the error was 0.30 eV (55%) in rev-vdW-DF2, 0.28 eV (51%) in RPBE.", "In 97 random steps of this kind, searched with one potential, a second search with twice the tries found a path more than 0.1 eV lower, or one with no barrier, in 16, where barriers averaged 0.9 eV. Three slower ones hadn't ended, and neither search can find a mechanism that wasn't among its routes.", "On our structures, mostly of non-metals, VASP's single points repeated 133 of r²SCAN+rVV10's barriers to 0.008 eV on average (1% of their mean size), and 159 reaction energies to 0.012 eV (1%). A finer k-mesh moved such values by under 0.01 eV on average (under 1%), and by 0.17 eV at most.", "Energies are electronic ones, extrapolated to no smearing, with no zero-point, thermal or entropy terms and no spin–orbit coupling. They hold for this slab and coverage, and the slab's size wasn't varied for this case."], "doubts": ["Some of these results are doubtful; see the notes after them."], "reacting_bonds": {"site_and_mechanism": "across the silyl group's Si–O bond", "bonds_to_form": ["Zn167–O114", "Si154–C176"], "bonds_to_break": ["Si154–O114"], "bonds_free_to_break_or_stay": ["Zn167–C176"]}, "outcome": "One saddle was found on the path.", "values": [{"quantity": "barrier", "definition": "The energy of the saddle less that of the adsorbed complex. The path itself starts 0.15 eV above the latter, and no barrier between those two was calculated.", "eV": {"r²SCAN+rVV10": 3.5, "HSE06-D3(BJ)": 3.82, "rev-vdW-DF2": 3.38, "RPBE": 3.52, "ωB97M-V": 3.83}, "agreement": "The slab's 4 methods with dispersion span 0.45 eV, or 13% of r²SCAN+rVV10's value.", "zero_point_term_to_add_eV": {"r²SCAN+rVV10": -0.04}}, {"quantity": "saddle's energy from the gas", "definition": "The energy of the saddle less that of the reactants apart. It's negative where the saddle lies below the gas's level.", "eV": {"r²SCAN+rVV10": 2.68, "HSE06-D3(BJ)": 2.9, "rev-vdW-DF2": 2.79, "RPBE": 4.13, "ωB97M-V": 2.97}, "agreement": "The slab's 4 methods with dispersion agree on the sign, and span 0.29 eV, or 11% of r²SCAN+rVV10's value. RPBE, without dispersion, has the same sign as r²SCAN+rVV10."}, {"quantity": "reverse barrier", "definition": "The energy of the saddle less that of the path's end.", "eV": {"r²SCAN+rVV10": 3.34, "HSE06-D3(BJ)": 3.63, "rev-vdW-DF2": 3.29, "RPBE": 4.12, "ωB97M-V": 3.58}, "agreement": "The slab's 4 methods with dispersion span 0.34 eV, or 10% of r²SCAN+rVV10's value.", "zero_point_term_to_add_eV": {"r²SCAN+rVV10": -0.07}}, {"quantity": "largest rise", "definition": "Each method's own largest rise from one state to a later one, between the reactants and the products, among the states that it calculated. In r²SCAN+rVV10 it's from the adsorbed complex to the saddle.", "eV": {"r²SCAN+rVV10": 3.5, "HSE06-D3(BJ)": 3.82, "rev-vdW-DF2": 3.38, "RPBE": 4.13, "ωB97M-V": 3.83}, "agreement": "The slab's 4 methods with dispersion span 0.45 eV, or 13% of r²SCAN+rVV10's value.", "zero_point_term_to_add_eV": {"r²SCAN+rVV10": -0.04}}, {"quantity": "adsorption energy", "definition": "The energy of the adsorbed complex less that of the reactants apart. It's negative where the gas binds, before it reacts. Only places near the reacting sites were searched.", "eV": {"r²SCAN+rVV10": -0.83, "HSE06-D3(BJ)": -0.93, "rev-vdW-DF2": -0.59, "RPBE": 0.61, "ωB97M-V": -0.86}, "agreement": "The slab's 4 methods with dispersion agree on the sign, and span 0.34 eV, or 41% of r²SCAN+rVV10's value. RPBE, without dispersion, has the opposite sign to r²SCAN+rVV10."}, {"quantity": "reaction energy", "definition": "The energy of the products apart less that of the reactants apart. It's negative where the step releases energy. The surface after was relaxed from this path's end, and may not be in its lowest form.", "eV": {"r²SCAN+rVV10": -0.12, "HSE06-D3(BJ)": -0.07, "rev-vdW-DF2": -0.03, "RPBE": -0.36, "ωB97M-V": -0.01}, "agreement": "The slab's 4 methods with dispersion agree on the sign, and span 0.11 eV, or 92% of r²SCAN+rVV10's value. RPBE, without dispersion, has the same sign as r²SCAN+rVV10."}, {"quantity": "reaction energy to the lowest product found", "definition": "The same equation's energy, to the lowest product of a separate search over sites and conformers, which a learned potential proposed and DFT relaxed. No path to that product was calculated. This case's series take this value. Its route or site, before it relaxed: across the silyl group's Si–O bond. In it O114 is bonded to Al110, Zn167 and Al100; Zn167 is bonded to O114, C176, O121 and O128.", "eV": {"r²SCAN+rVV10": -0.4, "HSE06-D3(BJ)": -0.38, "rev-vdW-DF2": -0.31, "RPBE": -0.62, "ωB97M-V": -0.31}, "agreement": "The slab's 4 methods with dispersion agree on the sign, and span 0.09 eV, or 23% of r²SCAN+rVV10's value. RPBE, without dispersion, has the same sign as r²SCAN+rVV10."}, {"quantity": "reaction energy before anything leaves", "definition": "The energy of the path's end less that of the reactants apart.", "eV": {"r²SCAN+rVV10": -0.67, "HSE06-D3(BJ)": -0.73, "rev-vdW-DF2": -0.5, "RPBE": 0.01, "ωB97M-V": -0.61}, "agreement": "The slab's 4 methods with dispersion agree on the sign, and span 0.23 eV, or 34% of r²SCAN+rVV10's value."}, {"quantity": "desorption energy of what leaves", "definition": "The energy of the products apart less that of the path's end. It includes the surface's relaxation afterwards, and no barrier to it was searched for.", "eV": {"r²SCAN+rVV10": 0.55, "HSE06-D3(BJ)": 0.66, "rev-vdW-DF2": 0.47, "RPBE": -0.37, "ωB97M-V": 0.6}, "agreement": "The slab's 4 methods with dispersion agree on the sign, and span 0.19 eV, or 35% of r²SCAN+rVV10's value. RPBE, without dispersion, has the opposite sign to r²SCAN+rVV10."}], "notes": ["No rate is given, since the barrier or the vibrations that were calculated don't support one."], "states": {"about": "All of these are r²SCAN+rVV10's, unless a key names another method. An atom's number is its place in the cell, and a bonded neighbour is any atom within about 1.3 times the sum of the covalent radii, which at a saddle can be a mere contact. Energies count from the surface before the step, with any arriving gas far away. An imaginary wavenumber is from DFT's curvature along a direction that the optimiser's model gave, so its size is a lower limit. Stiff vibrations are the harmonic ones above 1300 cm⁻¹, of the atoms around the reacting bonds alone. A slab's gap and edges are those of the whole thin slab at its k-points, surface states and underside included, so they aren't the material's own. Where a molecule has no bound empty level, its LUMO is a state of its box. The dipole is the whole cell's, and is positive where its positive end is on top.", "in_order": [{"state": "the surface before the step", "is": "a minimum", "lengths_Å": {"Si154–O114": 1.65}, "bonded_neighbours_Å": {"O114": "Si154 1.65, Al110 1.85, Al100 2.07", "Si154": "O114 1.65, C163 1.88, C159 1.88, C155 1.89"}, "bader_charges_e": {"O114": -1.7, "Si154": 3.05}, "gap_eV": {"r²SCAN+rVV10": 5.03, "HSE06-D3(BJ)": 5.72}, "band_edges_from_the_vacuum_eV": {"r²SCAN+rVV10": {"highest_filled": -5.69, "lowest_empty": -0.66}, "HSE06-D3(BJ)": {"highest_filled": -6.45, "lowest_empty": -0.73}}, "dipole_e_Å": 0.74}, {"state": "the arriving gas", "is": "a molecule of ZnC₄H₁₀", "lengths_Å": {"Zn167–C176": 1.93}, "stiff_vibrations_per_cm": [1448, 3000, 3036], "bonded_neighbours_Å": {"Zn167": "C176 1.93, C169 1.93", "C176": "H180 1.10, H181 1.10, C175 1.53, Zn167 1.93"}, "bader_charges_e": {"Zn167": 0.78, "C176": -0.31}, "homo_lumo_gap_eV": {"r²SCAN+rVV10": 5.15, "HSE06-D3(BJ)": 5.59}}, {"state": "the adsorbed complex", "is": "a minimum off the path, the lowest that was found with the gas whole, which may lie at another site", "energy_eV": -0.83, "lengths_Å": {"Zn167–C176": 1.98, "Zn167–O130": 2.15, "Zn167–Al111": 3.4}, "stiff_vibrations_per_cm": [1470, 2961, 2998], "bonded_neighbours_Å": {"Al111": "O115 1.81, O125 1.81, O130 1.85, O94 1.91, O90 1.92, O82 1.93", "O130": "H152 0.98, Al111 1.85, Al102 2.00, Zn167 2.15", "Zn167": "C176 1.98, C169 2.00, O130 2.15", "C176": "H180 1.10, H181 1.10, C175 1.54, Zn167 1.98"}, "bader_charges_e": {"Al111": 2.6, "O130": -1.48, "Zn167": 0.9, "C176": -0.31, "sum over the atoms from the gas": -0.03}, "gap_eV": {"r²SCAN+rVV10": 4.49, "HSE06-D3(BJ)": 5.02}, "dipole_e_Å": 0.37, "other_bonds_since_the_reactants": "O130–Zn167 formed"}, {"state": "the path's start", "is": "a minimum", "energy_eV": -0.68, "lengths_Å": {"Zn167–O114": 5.78, "Si154–C176": 4.64, "Si154–O114": 1.65, "Zn167–C176": 1.94}}, {"state": "the saddle", "is": "a saddle", "energy_eV": 2.68, "lengths_Å": {"Zn167–O114": 2.12, "Si154–C176": 3.07, "Si154–O114": 2.45, "Zn167–C176": 2.09}, "angles_deg": {"Si154–O114–Zn167": 63, "C176–Zn167–O114": 112, "O114–Si154–C176": 78, "Zn167–C176–Si154": 52}, "imaginary_wavenumber_per_cm": 201, "stiff_vibrations_per_cm": [1475, 3038, 3088], "bonded_neighbours_Å": {"O114": "Al110 1.83, Al100 2.18, Zn167 2.12", "Si154": "C155 1.86, C163 1.87, C159 1.89, Zn167 2.41", "Zn167": "O128 2.00, O114 2.12, C169 2.05, C176 2.09, Si154 2.41", "C176": "H180 1.09, H181 1.09, C175 1.53, Zn167 2.09"}, "bader_charges_e": {"O114": -1.49, "Si154": 2.65, "Zn167": 0.84, "C176": -0.3}, "gap_eV": {"r²SCAN+rVV10": 2.2, "HSE06-D3(BJ)": 2.91}, "dipole_e_Å": 0.57, "other_bonds_since_the_reactants": "O128–Zn167 formed"}, {"state": "the path's end", "is": "a minimum", "energy_eV": -0.67, "lengths_Å": {"Zn167–O114": 1.86, "Si154–C176": 1.89, "Si154–O114": 5.33, "Zn167–C176": 4.72}, "stiff_vibrations_per_cm": [1440, 3000, 3041], "bonded_neighbours_Å": {"O114": "Al110 1.80, Al100 1.87, Zn167 1.86", "Si154": "C163 1.87, C159 1.87, C155 1.88, C176 1.89", "Zn167": "O114 1.86, O128 2.17, C169 1.93", "C176": "H180 1.10, H181 1.10, C175 1.53, Si154 1.89"}, "bader_charges_e": {"O114": -1.54, "Si154": 2.93, "Zn167": 1.03, "C176": -0.69}, "gap_eV": {"r²SCAN+rVV10": 4.84, "HSE06-D3(BJ)": 5.43}, "dipole_e_Å": 0.56, "other_bonds_since_the_reactants": "O128–Zn167 formed"}, {"state": "the surface after the step", "is": "a minimum", "lengths_Å": {"Zn167–O114": 1.86}, "bonded_neighbours_Å": {"O114": "Al110 1.80, Al100 1.87, Zn167 1.86", "Zn167": "O114 1.86, O128 2.16, C169 1.93"}, "bader_charges_e": {"O114": -1.54, "Zn167": 1.03}, "gap_eV": {"r²SCAN+rVV10": 4.85, "HSE06-D3(BJ)": 5.46}, "band_edges_from_the_vacuum_eV": {"r²SCAN+rVV10": {"highest_filled": -5.66, "lowest_empty": -0.81}, "HSE06-D3(BJ)": {"highest_filled": -6.32, "lowest_empty": -0.86}}, "dipole_e_Å": 0.59, "other_bonds_since_the_reactants": "O128–Zn167 formed"}, {"state": "the leaving gas", "is": "a molecule of SiC₅H₁₄", "lengths_Å": {"Si154–C176": 1.88}, "stiff_vibrations_per_cm": [1446, 3007, 3038], "bonded_neighbours_Å": {"Si154": "C155 1.87, C163 1.87, C159 1.87, C176 1.88", "C176": "H181 1.10, H180 1.10, C175 1.53, Si154 1.88"}, "bader_charges_e": {"Si154": 2.94, "C176": -0.68}, "homo_lumo_gap_eV": {"r²SCAN+rVV10": 6.59, "HSE06-D3(BJ)": 6.89}}]}, "structures": {"about": "Positions in Å of the reacting groups and the atoms that hold them, with the vacuum along +z. The slab is periodic in its plane, so two bonded atoms may be printed a cell apart. The minima and saddles are r²SCAN+rVV10's.", "the path's start": "Al100 1.81 5.17 11.41; Al110 2.67 7.78 11.76; O114 1.63 6.68 12.83; O128 3.18 4.63 12.62; Si154 1.68 6.65 14.47; C155 0.80 5.18 15.28; H156 1.31 4.22 15.17; H157 0.79 5.40 16.35; H158 -0.24 5.09 14.96; C159 3.39 6.65 15.26; H160 4.07 5.92 14.80; H161 3.27 6.37 16.31; H162 3.87 7.63 15.25; C163 0.82 8.12 15.27; H164 -0.27 8.10 15.14; H165 1.22 9.06 14.91; H166 1.00 8.08 16.35; Zn167 5.81 3.93 15.72; C168 7.38 6.43 15.79; C169 7.48 4.90 15.86; H170 8.37 6.90 15.89; H171 6.95 6.77 14.85; H172 6.76 6.83 16.59; H173 7.94 4.59 16.80; H174 8.14 4.51 15.08; C175 3.41 2.88 16.97; C176 4.16 2.91 15.64; H177 3.16 3.89 17.32; H178 2.46 2.33 16.90; H179 3.99 2.40 17.76; H180 4.37 1.88 15.30; H181 3.54 3.37 14.86", "the saddle": "Al100 1.78 5.18 11.40; Al110 2.62 7.74 11.88; O114 1.68 6.65 13.01; O128 3.29 4.64 12.61; Si154 1.31 7.07 15.40; C155 -0.55 6.96 15.31; H156 -0.92 5.98 15.04; H157 -0.90 7.21 16.31; H158 -0.96 7.67 14.60; C159 1.69 6.57 17.18; H160 2.75 6.63 17.43; H161 1.31 5.59 17.46; H162 1.16 7.32 17.78; C163 1.95 8.83 15.35; H164 1.23 9.50 14.89; H165 2.88 8.95 14.82; H166 2.08 9.13 16.39; Zn167 2.77 5.45 14.36; C168 5.14 7.27 15.71; C169 4.46 5.94 15.42; H170 5.96 7.15 16.43; H171 5.61 7.72 14.82; H172 4.46 8.00 16.14; H173 4.21 5.47 16.38; H174 5.18 5.26 14.95; C175 2.51 3.33 16.31; C176 1.58 4.01 15.30; H177 2.78 3.98 17.14; H178 2.04 2.43 16.73; H179 3.44 3.01 15.84; H180 1.34 3.29 14.52; H181 0.64 4.29 15.78", "the path's end": "Al100 1.79 5.22 11.40; Al110 2.63 7.78 11.74; O114 1.59 6.62 12.63; O128 3.27 4.65 12.65; Si154 -1.26 4.38 16.54; C155 -3.04 4.23 15.94; H156 -3.49 3.28 16.26; H157 -3.65 5.03 16.35; H158 -3.10 4.27 14.85; C159 -1.23 4.36 18.41; H160 -0.21 4.45 18.79; H161 -1.65 3.43 18.81; H162 -1.81 5.19 18.83; C163 -0.54 5.99 15.92; H164 -1.10 6.84 16.34; H165 -0.61 6.07 14.83; H166 0.50 6.11 16.22; Zn167 2.65 6.15 14.09; C168 4.69 7.16 15.86; C169 3.53 6.16 15.81; H170 5.21 7.15 16.83; H171 5.45 6.95 15.10; H172 4.35 8.19 15.70; H173 2.83 6.37 16.62; H174 3.91 5.15 16.00; C175 1.25 3.03 16.14; C176 -0.26 2.91 15.91; H177 1.49 3.20 17.19; H178 1.78 2.12 15.82; H179 1.68 3.86 15.57; H180 -0.44 2.73 14.84; H181 -0.64 2.02 16.41"}, "notes_on_the_results": {"doubts": ["Another proposed path, which might be lower, came to nothing in DFT. It reacted in another way first."]}, "run_times": ["search for the lowest product with the learned potential PET-MAD and D3(BJ), 2 runs (176 to 181 atoms): 605 to 806 s each on 16 vCPUs (AMD EPYC).", "first guesses at the step's saddles with the learned potential PET-MAD and D3(BJ), 2 runs (176 to 181 atoms): 405 to 805 s each on 16 vCPUs (Intel Xeon).", "relaxations with a learned potential, and not DFT, 3 runs (161 to 181 atoms): 24 to 39 s each on one shared H100.", "checks of the proposed structures with the learned potential PET-MAD and D3(BJ), 3 runs (176 to 181 atoms): 84 to 102 s each on 8 vCPUs (AMD EPYC, Intel Xeon).", "r²SCAN+rVV10 relaxation in our DFT code, with the learned potential PET-MAD choosing the steps, 15 runs (154 to 181 atoms): 35 to 148 s each on 16 vCPUs (AMD EPYC, Intel Xeon).", "r²SCAN+rVV10 single point in our DFT code, with a search for lower electronic states, 18 runs (154 to 181 atoms): 46 to 198 s each on 16 vCPUs (AMD EPYC, Intel Xeon).", "r²SCAN+rVV10 relaxation of a molecule in our DFT code, with the learned potential PET-MAD choosing the steps, 3 runs (15 to 22 atoms): 30 to 113 s each on 8 vCPUs (AMD EPYC, Intel Xeon).", "r²SCAN+rVV10 single point of a molecule in our DFT code, with a search for lower electronic states, 3 runs (15 to 22 atoms): 37 to 100 s each on 8 vCPUs (AMD EPYC, Intel Xeon).", "search for the step's paths with the learned potential PET-MAD and D3(BJ) (181 atoms): 28,910 s on 16 vCPUs (AMD EPYC).", "searches for saddles and their ends with a learned potential, and not DFT, 2 runs (181 atoms): 32 to 711 s each on one shared H100.", "r²SCAN+rVV10 search for saddles and their ends in our DFT code, with the learned potential PET-MAD choosing the steps (181 atoms): 2,409 s on 16 vCPUs (Intel Xeon).", "rev-vdW-DF2 single point in our DFT code, with a search for lower electronic states, 2 runs (161 to 166 atoms): 58 to 60 s each on 16 vCPUs (AMD EPYC).", "RPBE single point in our DFT code, with a search for lower electronic states, 2 runs (161 to 166 atoms): 34 to 36 s each on 16 vCPUs (AMD EPYC).", "HSE06-D3(BJ) single point in our DFT code, with a search for lower electronic states (161 atoms): 179 s on 16 vCPUs (AMD EPYC).", "ωB97M-V single point in our DFT code, with a search for lower electronic states (161 atoms): 1,485 s on 16 vCPUs (Intel Xeon).", "rev-vdW-DF2 single point of a molecule in our DFT code, with a search for lower electronic states, 2 runs (15 to 20 atoms): 21 to 60 s each on 8 vCPUs (AMD EPYC, Intel Xeon).", "RPBE single point of a molecule in our DFT code, with a search for lower electronic states, 2 runs (15 to 20 atoms): 12 to 39 s each on 8 vCPUs (AMD EPYC, Intel Xeon).", "HSE06-D3(BJ) single point of a molecule in our DFT code, with a search for lower electronic states, 2 runs (15 to 20 atoms): 31 to 35 s each on 8 vCPUs (AMD EPYC).", "ωB97M-V single point of a molecule in our DFT code, with a search for lower electronic states, 2 runs (15 to 20 atoms): 85 to 197 s each on 8 vCPUs (AMD EPYC, Intel Xeon).", "HSE06-D3(BJ) single point in our DFT code, with a search for lower electronic states (166 atoms): 13 s on one H200.", "ωB97M-V single point in our DFT code, with a search for lower electronic states (166 atoms): 23 s on one H100.", "rev-vdW-DF2 single points on 4 structures in our DFT code, with a search for lower electronic states (181 atoms): 169 s on 16 vCPUs (AMD EPYC).", "RPBE single points on 4 structures in our DFT code, with a search for lower electronic states (181 atoms): 203 s on 16 vCPUs (Intel Xeon).", "HSE06-D3(BJ) single points on 4 structures in our DFT code, with a search for lower electronic states (181 atoms): 2,548 s on 16 vCPUs (Intel Xeon).", "ωB97M-V single points on 4 structures in our DFT code, with a search for lower electronic states (181 atoms): 3,979 s on 16 vCPUs (Intel Xeon).", "r²SCAN+rVV10 force constants by finite differences in our DFT code, 5 runs (161 to 181 atoms): 712 to 2,913 s each on 16 vCPUs (AMD EPYC, Intel Xeon).", "r²SCAN+rVV10 force constants by finite differences in our DFT code, 2 runs (15 to 20 atoms): 318 to 415 s each on 8 vCPUs (AMD EPYC, Intel Xeon)."]}